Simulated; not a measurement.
{"formula": "Ti3Ir2Pt", "space_group": "Cmmm", "property": "plasma frequency and Fermi velocity", "method": {"name": "r²SCAN", "program": "The DFT code and BoltzTraP2 26.3.1", "known_error": "In our tests on 28 metals, its plasma frequencies missed the measured ones by 13% in the median and were mostly too high, most of all in the magnets Fe and FeSn, at 1.7 and 2.6 times the measured."}, "notes": ["BoltzTraP2 interpolated the bands from 9546 irreducible k-points. The sums over the Fermi surface are at 300 K, without spin–orbit coupling. The plasma frequency is Drude's, unscreened. All electrons are taken to have one mean free path λ, which isn't calculated. Correlations that make electrons heavier are left out.", "These are the figures of the magnetic order that is given, and can change much with that order."], "caution": "The crystal's structure or ground state is in some doubt; see the notes after the results.", "structure": {"cell": {"a": 4.078, "b": 12.209, "c": 3.622}, "sites": [["Ti", "2a", 0, 0, 0], ["Ti", "4i", 0, 0.3313, 0], ["Ir", "4j", 0, 0.1658, 0.5], ["Pt", "2c", 0.5, 0, 0.5]], "relaxed_in": "r²SCAN", "starting_structure": "a calculated one from the Alexandria database"}, "values": {"plasma_frequency_eV": 5.08, "rms_fermi_velocity_1e5_m_per_s": 4.41, "resistivity_times_mean_free_path_1e-16_ohm_m2": 9.24, "lowest_plasma_frequency_eV": 4.8, "highest_plasma_frequency_eV": 5.56, "resistivity_times_mean_free_path_along_best_axis_1e-16_ohm_m2": 8.7, "resistivity_times_mean_free_path_along_worst_axis_1e-16_ohm_m2": 10.0}, "ground_state": {"method": "r²SCAN", "program": "dft", "energy_above_hull_meV_per_atom": 38, "magnetic_order": "antiferromagnetic"}, "notes_on_the_results": {"notes": ["The plasma frequency is 5.56 eV along c, 4.84 along a and 4.80 along b, with a root mean square of 5.08. On their own k-mesh, these sums have 0.76 states per eV and atom at the Fermi level.", "The resistivity times λ is 8.70 × 10⁻¹⁶ Ω m² along c, 9.10 along a and 10.0 along b, with a harmonic mean of 9.24.", "The remaining notes are on the crystal's structure and ground state.", "DFT often gives a metal weak moments that the real one lacks, so this one's may not be real."]}, "run_times": {"this_property": ["r²SCAN single point with band energies, 40 runs (12 atoms, 480 k-points, spin-polarised): from 25 s (bands at 83 k-points) to 58 s (bands at 478 k-points) on 16 vCPUs, summing to 26 min.", "BoltzTraP2, band interpolation and Boltzmann transport, 4 runs (12 atoms, 26 bands): from 11 s (83 irreducible k-points) to 38 s (1,326 irreducible k-points) on 4 vCPUs (AMD EPYC), summing to 80 s.", "BoltzTraP2, band interpolation and Boltzmann transport, 2 runs (12 atoms, 26 bands): 61 s (3,474 irreducible k-points) and 6.1 min (9,546 irreducible k-points) on 32 vCPUs (AMD EPYC).", "Together these used 11 vCPU-hours."]}}